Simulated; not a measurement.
{"formula": "Ba2YbInSe5", "space_group": "Cmc2_1", "property": "Bader charges", "method": {"name": "r²SCAN+rVV10, with Bader's analysis of the density", "program": "our DFT code", "known_error": "In our tests on over 100 crystals, our DFT code's and VASP's mean charges of an element differed by 0.01 e in the median, and by about 0.3 e at most, in perchlorates, where our DFT code's match a calculation with all the electrons."}, "notes": ["Sites are numbered by element in the order of the structure's list, and are given only where an element's atoms differ by 0.05 e or more.", "A Bader charge is not an oxidation state: in a salt it's usually smaller, and in an alloy it also counts how the atoms share the space.", "Our own script averages the atoms' charges, and gives any maximum of the density on a bond between two like atoms of a non-metal or metalloid to those atoms.", "Electrons between the atoms, as in an electride, count as an atom's unless the density has a maximum there.", "The values leave out spin–orbit coupling.", "The remaining notes are on the crystal's structure and ground state.", "r²SCAN binds trivalent Yb too weakly, by about 0.6 eV for each Yb atom beyond its usual error, and divalent YbCl₂ by 0.4, in our tests against measurement. It also puts Yb's filled 4f levels too high, which narrows the gap of a compound of divalent Yb or closes it.", "r²SCAN+rVV10 can give a metal moments that are too large, or that the real one lacks, and can choose the wrong order."], "caution": "The crystal's structure or ground state is in some doubt; see the notes after the results.", "values": {"mean_charges_e": {"Ba": 1.45, "Yb": 1.76, "In": 1.1, "Se": -1.15}, "charges_of_unlike_sites_e": {"Se1": -0.9, "Se2": -1.27, "Se3": -1.21, "Se4": -1.32, "Se5": -1.06}, "mean_basin_volumes_Å3": {"Ba": 26.9, "Yb": 15.7, "In": 19.9, "Se": 35.1}}, "structure": {"cell": {"a": 4.28, "b": 18.653, "c": 13.274}, "sites": [["Ba", "4a", 0, 0.1189, 0], ["Ba", "4a", 0, 0.1323, 0.3679], ["Yb", "4a", 0, 0.2095, 0.6649], ["In", "4a", 0, 0.4473, 0.2442], ["Se", "4a", 0, 0.0506, 0.6306], ["Se", "4a", 0, 0.2935, 0.0262], ["Se", "4a", 0, 0.3113, 0.3117], ["Se", "4a", 0, 0.3569, 0.6812], ["Se", "4a", 0, 0.4959, 0.9167]], "relaxed_in": "r²SCAN+rVV10", "starting_structure": "a calculated one from the Materials Project"}, "ground_state": {"method": "r²SCAN+rVV10", "program": "our DFT code", "energy_above_hull_meV_per_atom": 0, "magnetic_order": "antiferromagnetic"}, "notes_on_the_results": {"notes": ["The remaining notes are on the crystal's structure and ground state.", "With an open 4f shell on Yb, the crystal may really have a gap: in our tests r²SCAN left none in NaYbS₂, to which HSE06 gave 2.2 eV.", "Spin–orbit coupling takes the ground state's density of states at the Fermi level from 0.17 to 0.52 per eV per atom. So large a change may come from a sharp peak, and is then unreliable."]}, "run_times": {"this_property": ["Our DFT code, r²SCAN+rVV10 single point with Bader charges (36 atoms, 96 k-points, spin-polarised): 18 min on 16 vCPUs (AMD EPYC)."]}}